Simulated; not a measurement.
{"formula": "P", "space_group": "P-3m1", "property": "phonon spectrum", "method": {"name": "harmonic phonons by finite displacements in r²SCAN+rVV10", "program": "The DFT code for the forces and phonopy 4.13 for the interpolation, with our own scripts for the force constants and sums", "known_error": "In our tests of r²SCAN on insulators without moments, the highest optical frequency at Γ, without any longitudinal shift, was typically 1.3% from the measured one (91 crystals) and the entropy at 298 K 1.2% (62), with nine in ten within about 6 and 4%, but one soft polar mode was 30% too low."}, "notes": ["The force constants are from frozen waves at 13 distinct wavevectors, on a superlattice that is at least 13 Å across.", "The sums over the modes are given whether or not the crystal survives to each temperature, and leave out anharmonicity and thermal expansion.", "An instability between the calculated wavevectors could be missed, as could a weak one to a uniform strain.", "The Debye temperature is that of a Debye spectrum with the same mean frequency, and can lie far from the usual one, which rests on the sound waves.", "The dispersion's lines are in the reciprocal axes of the conventional cell, and run from Γ up to the wave that doubles the primitive cell. A point with * is interpolated, which is least sure for the lowest branches, and can make a real mode imaginary."], "caution": "The crystal's structure or ground state is in some doubt; see the notes after the results.", "values": {"has_imaginary_modes": false, "highest_frequency_cm-1": 545, "optical_frequencies_at_gamma_cm-1": [438, 438, 545], "frequencies_at_zone_boundary_cm-1": {"A": [44, 44, 64, 438, 438, 544], "M": [133, 154, 197, 401, 407, 473], "L": [137, 144, 196, 398, 408, 475]}, "dispersion_cm-1": {"(ζ, 0, 0)": {"ζ = 0": [0, 0, 0, 438, 438, 545], "ζ = 1/8*": [25, 70, 114, 428, 436, 519], "ζ = 1/4": [71, 121, 200, 408, 420, 478], "ζ = 3/8*": [121, 135, 219, 400, 403, 472], "ζ = 1/2": [133, 154, 197, 401, 407, 473]}, "(ζ, ζ, 0)": {"ζ = 0": [0, 0, 0, 438, 438, 545], "ζ = 1/6*": [81, 164, 195, 399, 430, 453], "ζ = 1/4": [130, 185, 217, 400, 413, 415], "ζ = 1/3*": [162, 162, 242, 396, 396, 402], "ζ = 1/2": [133, 154, 197, 401, 407, 473]}, "(0, 0, ζ)": {"ζ = 0": [0, 0, 0, 438, 438, 545], "ζ = 1/8*": [17, 17, 24, 438, 438, 545], "ζ = 1/4": [31, 31, 45, 438, 438, 545], "ζ = 3/8*": [41, 41, 59, 438, 438, 544], "ζ = 1/2": [44, 44, 64, 438, 438, 544]}}, "density_of_states": {"bin_width_cm-1": 40, "percent_of_modes": [1, 6, 7, 15, 10, 11, 1, 0, 0, 11, 26, 9, 2, 1]}, "mean_frequency_cm-1": 287, "debye_temperature_of_the_mean_frequency_K": 550, "widest_gap_cm-1": 141, "branch_groups": [{"branches": 3, "range_cm-1": [0, 254]}, {"branches": 3, "range_cm-1": [395, 545]}], "zero_point_energy_meV_per_atom": 53.4, "vibrational_free_energy_meV_per_atom": {"50 K": 53, "100 K": 51, "200 K": 39, "298 K": 19, "600 K": -82, "1000 K": -273}, "vibrational_entropy_J_per_K_mol_atoms": {"50 K": 2.0, "100 K": 6.6, "200 K": 15.9, "298 K": 23.6, "600 K": 39.3, "1000 K": 51.7}, "isochoric_heat_capacity_J_per_K_mol_atoms": {"50 K": 4.0, "100 K": 9.6, "200 K": 17.3, "298 K": 20.8, "600 K": 23.8, "1000 K": 24.5}, "isochoric_specific_heat_at_298_K_J_per_g_K": 0.67, "mean_on_site_force_constant_N_per_m": {"P": 189}, "rms_displacement_along_one_axis_at_298_K_Å": {"P": 0.117}, "rms_displacement_along_one_axis_at_0_K_Å": {"P": 0.054}, "rms_displacement_by_axis_at_298_K_Å": {"P": {"c": 0.159, "perpendicular to c": 0.09}}}, "measured": ["Measured on P (red): Debye temperature 800 K (298 K).", "Measured on P (I-43m): heat capacity 23.84 J/(mol K) (solid P4).", "Measured on P (α, white, I-43m): heat capacity 23.84 J/(mol K) (298.15 K).", "Measured on P (yellow phosphorus, I-43m): heat capacity 23.22 J/(mol K), or 23.22 J/(K·mol of atoms) (298.15 K).", "Measured on P (orthorhombic A17 black phosphorus, Cmce): highest zone-centre phonon 467 cm⁻¹ (Raman).", "Measured on P (red, triclinic): standard entropy 22.8 J/(mol K) (298.15 K).", "Measured on P (white, cubic, I-43m): standard entropy 41.09 J/(mol K) (298 K).", "Measured on P (I-43m): standard entropy 41 J/(mol K), or 41 J/(K·mol of atoms) (298 K, P4 molecular solid)."], "structure": {"cell": {"a": 3.27, "c": 4.658}, "sites": [["P", "2d", "1/3", "2/3", 0.1317]], "relaxed_in": "r²SCAN+rVV10", "starting_structure": "a calculated one from the Alexandria database"}, "ground_state": {"method": "r²SCAN+rVV10", "program": "dft", "energy_above_hull_meV_per_atom": 53, "magnetic_order": "none"}, "notes_on_the_results": {"notes": ["The zone's boundary is listed only where a wave doubles the cell. The softest mode there moves the atoms mostly perpendicular to c.", "The remaining notes are on the crystal's structure and ground state.", "The crystal lies 53 meV per atom above another structure of this formula, in space group P2/c.", "In r²SCAN+rVV10, a gap as narrow as this crystal's is often half the real one, or less."]}, "run_times": {"this_property": ["r²SCAN+rVV10 single point, 3 runs (2 atoms, 2,304 k-points): 6 to 15 s each on 4 vCPUs (AMD EPYC), summing to 33 s.", "r²SCAN+rVV10 single point, 23 runs: from 9 s (4 atoms, 1,152 k-points) to 17 s (8 atoms, 576 k-points) on 16 vCPUs (AMD EPYC), summing to 4.7 min.", "phonopy, phonon spectrum and thermal properties from given force constants (2 atoms): 2 s on 4 vCPUs (AMD EPYC).", "phonopy, phonon density of states from given force constants (2 atoms): 2 s on 4 vCPUs (AMD EPYC).", "phonopy, phonon dispersion from given force constants (2 atoms): 1 s on 4 vCPUs (AMD EPYC).", "Together these used 78 vCPU-minutes."]}}